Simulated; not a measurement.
{"formula": "Mg2Sn3O8", "space_group": "P6_3mc", "property": "spontaneous polarisation and its reversal", "method": {"name": "r²SCAN, with a search for a non-polar structure from which the Berry phase could be followed, at 0 K", "program": "The DFT code, with our own scripts for that search", "known_error": "In our tests on eight crystals a second program repeated the reference's energy within about 4 meV per atom, but those references all had sound paths to their crystals, and lay less than 200 meV per atom above them."}, "notes": ["The reference was relaxed with its symmetry held, and is given with its own axes, origin and order of sites.", "Where a cation has a lone pair, as Pb, Bi and Sn can, r²SCAN can greatly overstate the polar distortion, as it did in PbTiO₃ and Sn₂P₂S₆.", "The values leave out spin–orbit coupling.", "The remaining notes are on the crystal's structure and ground state.", "The gap in r²SCAN is typically 20 to 30% too narrow, by our tests."], "caution": "Some of these results are doubtful; see the notes after them.", "structure": {"cell": {"a": 6.245, "c": 9.33}, "sites": [["Mg", "2b", "1/3", "2/3", 0], ["Mg", "2b", "1/3", "2/3", 0.3733], ["Sn", "6c", 0.1644, 0.8356, 0.6597], ["O", "2a", 0, 0, 0.0455], ["O", "2b", "1/3", "2/3", 0.7798], ["O", "6c", 0.1692, 0.8308, 0.2618], ["O", "6c", 0.4817, 0.5183, 0.5326]], "relaxed_in": "r²SCAN", "starting_structure": "a calculated one from the Materials Project"}, "values": {"spontaneous_polarisation_μC_per_cm2": null, "switching_barrier_upper_bound_meV_per_atom": null, "polar_well_depth_upper_bound_meV_per_atom": null, "ideal_switching_field_upper_bound_MV_per_cm": null, "reference_energy_above_the_crystal_meV_per_atom": 290, "reference_structure": {"space_group": "C2/c", "cell": {"a": 7.715, "b": 10.449, "c": 10.165, "beta": 102.45}, "sites": [["Mg", "8f", 0.107, 0.1443, 0.022], ["Sn", "4e", 0, 0.6715, 0.25], ["Sn", "8f", 0.1887, 0.067, 0.7463], ["O", "8f", 0.0443, 0.0089, 0.3799], ["O", "8f", 0.0984, 0.2235, 0.6225], ["O", "8f", 0.173, 0.455, 0.8457], ["O", "8f", 0.2248, 0.3052, 0.1138]]}}, "ground_state": {"method": "r²SCAN", "program": "dft", "energy_above_hull_meV_per_atom": 67, "magnetic_order": "none"}, "notes_on_the_results": {"notes": ["No firm polarisation or barrier is given. The reference is a non-polar structure halfway to the reversed crystal, but on the way to it the gap closes, or falls under 0.15 eV, in r²SCAN (whose gaps are usually too narrow). Followed across the little gap that is left, its path gives a polarisation of 20.7 μC/cm² along +c and a barrier of at most 566 meV per atom, which are too unsure to be given as values. Each atom is taken straight to a nearby place of its kind in the reversed copy, so routes on which a group turns far, and most on which layers slide, aren't tried.", "Another reference, in space group P6_3/mmc, lies 655 meV per atom above the crystal. It gives no polarisation, since it has no gap, or one under 0.15 eV, in r²SCAN (whose gaps are usually too narrow).", "With no firm path to it, a reference this high says little of how firmly the crystal is polar, and no depth is given for the polar well.", "A path with a barrier of over 300 meV per atom doesn't show that a field could reverse the crystal.", "The remaining notes are on the crystal's structure and ground state.", "Learned potentials relaxed some other structures of this formula and put them higher, and DFT didn't calculate them, so one may still be lower."]}, "run_times": {"this_property": ["r²SCAN relaxation, 6 runs (26 atoms): from 7 s (24 k-points, 2 steps) to 26 s (30 k-points, 15 steps) on 16 vCPUs (AMD EPYC), summing to 85 s.", "r²SCAN single point (26 atoms, 96 k-points): 10 s on 16 vCPUs (AMD EPYC).", "r²SCAN single point with band energies, 5 runs (26 atoms): from 9 s (6×6×6 k-mesh, bands at 10 k-points) to 21 s (6×6×6 k-mesh, bands at 249 k-points) on 16 vCPUs (AMD EPYC), summing to 80 s.", "r²SCAN single point with band energies (26 atoms, 24 k-points, bands at 5 k-points): 21 s on 4 vCPUs (AMD EPYC).", "r²SCAN single point with Berry-phase polarisation, 13 runs (26 atoms, 100 k-points): 69 s to 2.0 min each on 16 vCPUs (AMD EPYC), summing to 18 min.", "r²SCAN single point with Berry-phase polarisation (26 atoms, 100 k-points): 2.2 min on 4 vCPUs (AMD EPYC).", "Together these used 5.7 vCPU-hours."]}}